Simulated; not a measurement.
{"formula": "CaPtF6", "space_group": "C2/m", "property": "band gap", "method": {"name": "HSE06, without phonons or spin–orbit coupling, but for the values that name the coupling", "program": "dft", "known_error": "We have no test on such crystals, and in our tests on nine compounds of Pd, Pt or Ir without moments, none an oxide, fluoride or chloride, HSE06 missed the measured gap by 0.3 eV on average, either way."}, "notes": ["If this gap lies between the filled and the empty d levels of Pt, excitations within that shell can absorb light far below it.", "The change that spin–orbit coupling makes to the gap is from HSE06 made self-consistent with it.", "Coordinates of k are in the reciprocal axes of the conventional cell."], "caution": "The crystal's structure or ground state is in some doubt; see the notes after the results.", "values": {"band_gap_eV": 4.87, "gap_type": "indirect", "valence_top_at": "zone-boundary point k = (1, 0, 0)", "conduction_bottom_at": "zone-boundary point k = (0.5, 0.5, −0.5)", "least_direct_gap_eV": 4.9, "least_direct_gap_at": "zone-boundary point k = (0.5, 0.5, −0.5)", "band_gap_with_spin_orbit_eV": 4.68, "gap_type_with_spin_orbit": "direct, or nearly so", "least_direct_gap_with_spin_orbit_eV": 4.68}, "structure": {"cell": {"a": 9.619, "b": 5.907, "c": 5.579, "beta": 124.6}, "sites": [["Ca", "2a", 0, 0, 0], ["Pt", "2d", 0, 0.5, 0.5], ["F", "4i", 0.2705, 0, 0.3973], ["F", "8j", 0.0618, 0.2679, 0.7894]], "relaxed_in": "r²SCAN", "starting_structure": "a calculated one from the Alexandria database"}, "ground_state": {"method": "r²SCAN", "program": "dft", "energy_above_hull_meV_per_atom": 10, "band_gap_eV": 3.16, "band_gap_with_spin_orbit_eV": 2.96, "magnetic_order": "none"}, "notes_on_the_results": {"notes": ["The remaining notes are on the crystal's structure and ground state.", "The crystal's relaxation moved far from the starting structure.", "The crystal lies 10 meV per atom above another structure of this formula, a measured one (COD 1536602) in space group R-3."]}, "run_times": {"this_property": ["HSE06 single point with band energies, 2 runs (8 atoms, bands at 3 k-points): 8 s (3×3×3 k-mesh) and 12 s (48 k-points) on 16 vCPUs (AMD EPYC).", "HSE06+SOC single point with band energies (8 atoms, 3×3×3 k-mesh, bands at 3 k-points): 49 s on 16 vCPUs (AMD EPYC).", "Together these used 18 vCPU-minutes."]}}